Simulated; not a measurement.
{"formula": "Na4Zr2Si3O12", "space_group": "R-3c", "property": "electric field gradients and quadrupole couplings", "method": {"name": "r²SCAN", "program": "dft", "known_error": "In our tests on 74 crystals, 83 quadrupole couplings of various elements lay typically 10% from the measured ones, and within 25% four times in five, though small ones can be far off."}, "notes": ["The gradients are for atoms at rest. Vzz is the tensor's principal value of largest size. A coupling is the size of eQVzz/h, for the isotope's tabulated quadrupole moment Q (Stone, IAEA, INDC(NDS)-0833, 2021). A site's number counts its element's sites in the structure's order.", "The remaining notes are on the crystal's structure and ground state.", "A measured crystal that otherwise matches it is reported with a distortion to a lower symmetry, which the calculated one lacks.", "The gap in r²SCAN is typically 20 to 30% too narrow, by our tests."], "structure": {"cell": {"a": 9.224, "c": 21.989}, "sites": [["Na", "6b", 0, 0, 0], ["Na", "18e", 0.3675, 0, 0.25], ["Zr", "12c", 0, 0, 0.146], ["Si", "18e", 0.7022, 0, 0.25], ["O", "36f", 0.012, 0.2003, 0.6902], ["O", "36f", 0.0176, 0.1844, 0.417]], "relaxed_in": "r²SCAN", "starting_structure": "a calculated one from the Materials Project"}, "values": {"sites": {"Na1": {"Vzz_1e21_V_per_m2": -1.08, "asymmetry": 0.0, "Vzz_axis": "along c", "isotope": "23Na", "quadrupole_coupling_size_MHz": 2.71, "highest_NQR_line_MHz": 1.35}, "Na2": {"Vzz_1e21_V_per_m2": -0.89, "asymmetry": 0.09, "Vzz_axis": "at 60° to its shortest bond (to O)", "isotope": "23Na", "quadrupole_coupling_size_MHz": 2.23, "highest_NQR_line_MHz": 1.12}, "Zr": {"Vzz_1e21_V_per_m2": 3.98, "asymmetry": 0.0, "isotope": "91Zr", "quadrupole_coupling_size_MHz": 16.9, "highest_NQR_line_MHz": 5.08}, "Si": {"Vzz_1e21_V_per_m2": 0.88, "asymmetry": 0.53}, "O1": {"Vzz_1e21_V_per_m2": 4.5, "asymmetry": 0.03, "isotope": "17O", "quadrupole_coupling_size_MHz": 2.79, "highest_NQR_line_MHz": 0.836}, "O2": {"Vzz_1e21_V_per_m2": 4.71, "asymmetry": 0.13, "isotope": "17O", "quadrupole_coupling_size_MHz": 2.92, "highest_NQR_line_MHz": 0.872}}}, "ground_state": {"method": "r²SCAN", "program": "dft", "energy_above_hull_meV_per_atom": 2, "magnetic_order": "none"}, "run_times": {"this_property": ["r²SCAN single point with electric field gradients (42 atoms, 4×4×4 k-mesh): 10 s on 16 vCPUs (AMD EPYC)."]}}